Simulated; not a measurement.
{"formula": "C12H21NO2", "space_group": "P-1", "property": "effective masses", "method": {"name": "r²SCAN+rVV10 without spin–orbit coupling or phonons, as the bare bands' conductivity masses, averaged over each edge's carriers at 300 K", "program": "The DFT code and BoltzTraP2 26.3.1"}, "notes": ["A carrier's mass is the harmonic mean over directions.", "The distance to the next band is the least at one k-point, among the states within 0.1 eV of the edge.", "A density-of-states mass gives the effective density of states at 300 K, and can lie under the conductivity mass where a band isn't parabolic.", "Values are capped at 50 mₑ. A heavier mass is only rough, and the interpolation's noise can make it far too light.", "Coordinates of k are in the reciprocal axes of the conventional cell.", "The remaining notes are on the crystal's structure and ground state.", "In a crystal of molecules, the gap in r²SCAN+rVV10 was typically 35 to 45% narrower than by G₀W₀ in our tests."], "values": {"electron_mass_mₑ": 5.2, "electron_masses_by_direction_mₑ": {"along a": 1.8, "at 9° from the normal to the ac plane": "over 50", "normal to the ab plane": "over 50"}, "electron_density_of_states_mass_mₑ": 6.3, "effective_density_of_conduction_states_at_300_K_per_cm3": 4e+20, "conduction_bottom_at": "zone-boundary point k = (−0.5, 0.5, 0.5)", "distance_to_the_next_conduction_band_eV": 0.52, "hole_mass_mₑ": "over 50", "hole_masses_by_direction_mₑ": {"at 25° from [110]": 31, "at 4° from [1−10]": 45, "at 4° from the normal to the ab plane": "over 50"}, "hole_density_of_states_mass_mₑ": 18, "effective_density_of_valence_states_at_300_K_per_cm3": 1.9e+21, "valence_top_at": "zone-boundary point k = (0.5, 0, 0)", "distance_to_the_next_valence_band_eV": 0.0}, "structure": {"cell": {"a": 5.369, "b": 8.069, "c": 13.737, "alpha": 96.32, "beta": 99.91, "gamma": 104.83}, "sites": [["C", "2i", 0.0427, 0.1022, 0.1478], ["C", "2i", 0.0836, 0.9397, 0.1835], ["C", "2i", 0.206, 0.3754, 0.0715], ["C", "2i", 0.2123, 0.1947, 0.0838], ["C", "2i", 0.258, 0.6701, 0.6076], ["C", "2i", 0.2577, 0.3983, 0.6871], ["C", "2i", 0.3041, 0.0937, 0.3627], ["C", "2i", 0.3374, 0.5037, 0.1692], ["C", "2i", 0.3284, 0.9831, 0.2688], ["C", "2i", 0.3626, 0.511, 0.6124], ["C", "2i", 0.3713, 0.4838, 0.7964], ["C", "2i", 0.4288, 0.8184, 0.5669], ["H", "2i", -0.0008, 0.3743, 0.0515], ["H", "2i", 0.0934, 0.1214, 0.7905], ["H", "2i", 0.042, 0.3689, 0.6723], ["H", "2i", 0.0589, 0.6289, 0.5609], ["H", "2i", 0.1037, 0.8497, 0.1217], ["H", "2i", 0.1721, 0.0116, 0.4019], ["H", "2i", 0.2081, 0.1926, 0.3415], ["H", "2i", 0.2354, 0.7198, 0.6818], ["H", "2i", 0.2275, 0.4637, 0.2267], ["H", "2i", 0.2596, 0.4114, 0.8454], ["H", "2i", 0.3029, 0.4153, 0.0109], ["H", "2i", 0.301, 0.2728, 0.6745], ["H", "2i", 0.3117, 0.4327, 0.5378], ["H", "2i", 0.3152, 0.6315, 0.1574], ["H", "2i", 0.3226, 0.9161, 0.5545], ["H", "2i", 0.3422, 0.6133, 0.8069], ["H", "2i", 0.3591, 0.8607, 0.2882], ["H", "2i", 0.4248, 0.9013, 0.0418], ["H", "2i", 0.4217, 0.4488, 0.3682], ["H", "2i", 0.4585, 0.7694, 0.4934], ["H", "2i", 0.5014, 0.0477, 0.2413], ["O", "2i", 0.1232, 0.8334, 0.8268], ["O", "2i", 0.493, 0.1891, 0.9808], ["N", "2i", 0.3465, 0.1067, 0.043]], "relaxed_in": "r²SCAN+rVV10", "starting_structure": "a measured one from the Crystallography Open Database"}, "ground_state": {"method": "r²SCAN+rVV10", "program": "dft", "energy_above_hull_meV_per_atom": 152, "magnetic_order": "none"}, "notes_on_the_results": {"notes": ["Electrons, whose edge lies at the zone-boundary point k = (−0.5, 0.5, 0.5): 1.79 mₑ along a, 54 at 9° from the normal to the ac plane and 4000 normal to the ab plane, with a harmonic mean of 5.20. Their density-of-states mass, with all bands and valleys, is 6.29 mₑ. At the edge's own wavevector, the next band lies 0.62 eV higher. Among the states within 0.1 eV of the edge, that vertical distance falls to about 0.52 eV.", "Holes, whose edge lies at the zone-boundary point k = (0.5, 0, 0): 31.0 mₑ at 25° from [110], 44.6 at 4° from [1−10] and 280 at 4° from the normal to the ab plane, with a harmonic mean of 52. Their density-of-states mass, with all bands and valleys, is 18.1 mₑ. At the edge's own wavevector, the next band lies 0.03 eV lower. Among the states within 0.1 eV of the edge, that vertical distance falls to zero.", "The remaining notes are on the crystal's structure and ground state.", "Its volume ends 5% smaller than in the measured structure from which it began. The calculation leaves out thermal and zero-point expansion."], "on_the_method": {"known_error": "We have no test on crystals of molecules or on bands as narrow as its electrons' and holes', whose masses depend strongly on the functional, and whose real carriers often hop as small polarons."}}, "run_times": {"this_property": ["r²SCAN+rVV10 single point with band energies, 4 runs (72 atoms, 20 k-points): from 16 s (bands at 58 k-points) to 1.7 min (bands at 320 k-points) on 16 vCPUs (AMD EPYC), summing to 3.4 min.", "BoltzTraP2, band interpolation and Boltzmann transport (72 atoms, 4 bands, 232 irreducible k-points): 3 s on 4 vCPUs (AMD EPYC).", "Together these used 54 vCPU-minutes."]}}